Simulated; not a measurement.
{"formula": "Ni2AuSn4", "space_group": "R-3m", "property": "optical response and colour of a metal", "method": {"name": "r²SCAN", "program": "dft", "known_error": "In our tests on 21 metals, its reflectance near 633 nm missed the measured one by 4 percentage points in the median, but by 19 to 28 in copper, TiN and AuAl₂, and in an earlier test by 38 in VN."}, "notes": ["The spectrum is that of independent particles, without local fields or spin–orbit coupling. The free electrons' damping isn't calculated, but taken as 0.1 eV. The transitions between bands are smeared by 0.1 eV, and their lifetimes, which would smooth peaks and dips, are left out.", "A reflectance is a flat surface's at normal incidence, and the colour is that of its mirror reflection in daylight. They and ε are means over polarisations. The film is free-standing and has that mean ε, and the sunlight is AM1.5G. The sphere is far smaller than the wavelength, and a value for a range is a mean over photon energy. The dip is the lowest clear local minimum from 390 to 750 nm, and its place is only rough.", "The lowest plasmon is taken as the first energy at which ε₁ rises through zero with an ε₂ under 2, or under 5 if that zero is sharp. The strongest peak of energy loss can lie far higher. Over 8 eV ε₁ often grazes zero, so the plasmon can be many eV wide, and another zero could have counted. Its energy hasn't been tested against measurement."], "structure": {"cell": {"a": 4.236, "c": 26.614}, "sites": [["Ni", "6c", 0, 0, 0.0996], ["Au", "3a", 0, 0, 0], ["Sn", "6c", 0, 0, 0.2004], ["Sn", "6c", 0, 0, 0.3894]], "relaxed_in": "r²SCAN", "starting_structure": "a calculated one from the Materials Project"}, "values": {"unscreened_plasma_energy_of_free_electrons_eV": 5.81, "least_unscreened_plasma_energy_over_polarisations_eV": 4.21, "polarisation_of_plasmon_and_onset": "across c", "lowest_plasmon_eV": 14.59, "interband_onset_eV": null, "reflectance_percent": {"450 nm": 64, "550 nm": 61, "633 nm": 61, "650 nm": 62}, "permittivity_at_633_nm": {"ε1": -2.4, "ε2": 25}, "dip_in_reflectance": {"wavelength_nm": 590, "reflectance_percent": 58}, "interband_ε2": {"0.5 eV": 64, "0.75 eV": 33, "1 eV": 26, "1.25 eV": 28, "1.5 eV": 27, "2 eV": 24, "3 eV": 17, "5 eV": 6.3}, "plasmonic_quality_−ε1/ε2_at_633_nm": 0.09, "colour_CIELAB": {"L*": 82, "a*": -1, "b*": -3, "C*": 3}, "sunlight_absorbed_by_an_opaque_piece_percent": 35, "daylight_through_a_10_nm_film_percent": 16, "width_of_hyperbolic_range_eV": 0.0, "absorption_of_a_small_sphere_in_water_um2_per_um3": {"400 to 700 nm": 12, "700 to 1350 nm": 4.3}, "mean_interband_ε2_from_800_to_2500_nm": 33}, "ground_state": {"method": "r²SCAN", "program": "dft", "energy_above_hull_meV_per_atom": 0, "magnetic_order": "none"}, "notes_on_the_results": {"notes": ["The free electrons' plasma energy is 5.81 eV (6.5 across c and 4.2 along c). The plasmon is given for light polarised across c, where the crystal conducts best. With the transitions between bands, the lowest plasmon lies at 14.59 eV, where that polarisation's ε₁ rises through zero and ε₂, with the free electrons' part, is 0.70.", "For light polarised across c, the ε₂ of the transitions between bands is already over 1 at 0.3 eV, the lowest energy that is looked at, so no onset is given. A clear window, in which it stays under 1 just above the plasmon, is looked for only where the plasmon lies under 5 eV.", "At 633 nm, by axis, ε is −6.7 + 21i across c and 6.3 + 33i along c. Depending on the polarisation, it reflects 61% across c and 59% along c, a contrast of 3 points by the unrounded values.", "The absorption of a small sphere of it in water has no strong, clear peak between 0.5 and 5 eV, but rises to 80 μm² per μm³ by 5 eV. The sphere's plasmon needs ε₁ near −3.5 and a small ε₂.", "From 0.93 eV to 2.23 eV, ε₁ is negative for one polarisation and positive for another. But to count as hyperbolic it has to be larger in size than ε₂ in both, and no such range is 0.05 eV wide. Within that stretch it comes nearest at 1.19 eV, where ε is −17 + 31i across c and 12 + 26i along c."]}, "run_times": {"this_property": ["r²SCAN single point with independent-particle optics (7 atoms, 400 k-points, 51 empty bands): 7.2 min on 4 vCPUs (AMD EPYC)."]}}